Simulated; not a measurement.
{"conductor": "Rh (fcc)", "boundary": "Σ3 (112)[1-10] symmetric tilt boundary", "disorientation_deg": 60.0, "guest": "S", "series": ["The resistance that guests add to the Σ3 (112)[1-10] symmetric tilt boundary of Rh (fcc)", "The resistance that S adds to conductors' grain boundaries"], "method": "Landauer transmission at zero bias between two semi-infinite perfect crystals, from plane-wave PAW DFT in our DFT code, in r²SCAN, PBEsol and LAK (the meta-GGA of Lebeda, Aschebrock and Kümmel), all on one structure. The junction's potential comes from a slab of 63 atoms, with about 15 Å or more of each crystal, k-points that span 38 Å or more, a Gaussian smearing of 0.1 eV and no search for lower electronic states. Each crystal's potential comes from a bulk run of its own. The plane waves fade out smoothly around 450 eV in r²SCAN, 360 eV in PBEsol and 570 eV in LAK. The conductance per area, G, is averaged over the electrons' energies at 300 K, with the atoms at rest, and is summed over 744 inequivalent k-points in r²SCAN, which the program refined. With G₁ and G₂ the perfect crystals' ballistic conductances, the specific resistance is 1/G − (1/G₁ + 1/G₂)/2, a formula that takes the arriving electrons' directions to be randomised. 1 fΩ m² is 10⁻¹⁵ Ω m². Those sizes and methods are of the cell with 5.65 guests per nm². The clean boundary has the same cutoffs, in its own repeat.", "structure_found_by": "The clean boundary is flat, ordered and at 0 K. 2,551 trials on interatomic potentials, ranked by the learned potential PET-MAD, proposed its forms. r²SCAN relaxed the best in a periodic bicrystal, whose boundaries are about 13 Å apart, and this is the lowest that ended soundly, or the simplest that ties with it. It was then set between two perfect crystals at r²SCAN's lattice, which were held at the offset of that bicrystal's grains, and r²SCAN relaxed the 19 Å between them again, in a slab with about 7 Å or more of each. At 1.41 guests per nm², a learned potential proposed the guest's sites, r²SCAN relaxed 7 of them, and the lowest sound one was taken. Each denser cell starts from that site in a smaller repeat, with no new search, so it needn't be the lowest form at its coverage, and whether it would form wasn't calculated. Every cell was relaxed as a bicrystal with guests at one of its two boundaries, whose grains could part and slide, and then between perfect crystals as the clean one was. The guests are an ordered array, and not a random one. The dilute guest had no moment over 0.1 μB, so no cell has spin.", "tests": "On 15 ordered grain boundaries in 11 conductors, 25 Å of each crystal in the slab changed the resistance by at most 0.5%. Relaxing a region about 10 Å thicker around each of those boundaries changed its resistance by at most 2%. As a second code, SIESTA with TBtrans repeated 200 of our smaller ordered boundaries in PBEsol, on the same structures and by the same formula. Of those, 95 had a guest, and 183 were drawn at random. It gave no result on 2 more. Our DFT code's whole resistance differed from SIESTA's by a median 1.3%, and by at most 20%. In seven null tests, in which the guest was the host's own atom in a shaken supercell, the resistance came within 1.5% of the clean boundary's, and our margin for a real change is twice that. Without the refined run, what the guests add in the main method moved by a median 0.2% of the clean boundary's resistance, and by at most 3%, in 51 cells of 19 cases. A null test at copper's coherent twin was then 3.6% off, so without that run the margin is 7% at a boundary that reflects under a tenth.", "lab_check": "We found no usable measurement of what a known amount of an impurity adds to a boundary's resistance. On elemental metals' clean boundaries this method missed its lab check, as in earlier studies, since real polycrystals resisted up to several times as much.", "the_dilute_site": {"about": "In r²SCAN, PBEsol and RPBE, on r²SCAN's structures, scaled to each method's lattice, at a fixed length and at 0 K. A negative energy favours the boundary over the guest's lowest site in the bulk. In 20 tests, twice the area moved such an energy by about 0.04 eV on average (3 to 6% of the mean size), and by 0.2 eV at most. The lab check above isn't of these energies.", "sort": "an added atom", "distance_from_the_boundary's_plane_A": 0.45, "segregation_energy_eV": {"r²SCAN": -1.24, "PBEsol": -1.33, "RPBE": -1.16}}, "by_coverage": [{"guests_per_nm2": 1.41, "guests'_spacing_along_their_rows_and_between_those_A": [8.5, 8.3], "doubts": ["Some of these results are doubtful; see the notes after them."], "results": {"r²SCAN": {"specific_resistance_fOhm_m2": 0.362, "conductance_per_fOhm_m2": 1.259, "perfect_crystal's_ballistic_conductance_per_fOhm_m2": 2.31, "percent_of_channels_reflected": 45.5, "program's_estimate_of_the_k_sum's_error_in_the_conductance_percent": 0.8}, "PBEsol": {"specific_resistance_fOhm_m2": 0.371, "conductance_per_fOhm_m2": 1.239, "perfect_crystal's_ballistic_conductance_per_fOhm_m2": 2.3, "percent_of_channels_reflected": 46.0, "program's_estimate_of_the_k_sum's_error_in_the_conductance_percent": 0.8}, "LAK": {"specific_resistance_fOhm_m2": 0.349, "conductance_per_fOhm_m2": 1.287, "perfect_crystal's_ballistic_conductance_per_fOhm_m2": 2.33, "percent_of_channels_reflected": 44.9, "program's_estimate_of_the_k_sum's_error_in_the_conductance_percent": 0.7}}, "clean_boundary's_specific_resistance_fOhm_m2": {"r²SCAN": 0.368, "PBEsol": 0.385, "LAK": 0.347}, "added_resistance_fOhm_m2": {"r²SCAN": -0.006, "PBEsol": -0.014, "LAK": 0.002}, "added_as_percent_of_the_clean": {"r²SCAN": -2, "PBEsol": -4, "LAK": 0}, "agreement": "The change is within our margin of 3% in some of the methods.", "in_r²SCAN": {"guest's_neighbours_within_1.25_times_its_shortest_bonds_A": {"Rh": [2.18, 2.21, 2.21, 2.3, 2.3, 2.38, 2.38]}, "widening_over_the_clean_boundary_A": 0.15, "grains'_slide_from_the_start_A": 0.03, "largest_change_in_a_distance_under_3.5_A_from_the_start_A": 0.04, "guest's_Bader_charge_e": -0.33}, "notes_on_the_results": {"doubts": ["In r²SCAN and PBEsol and LAK this cell or the clean one lacks the second, refined self-consistent run, so their difference is less sure."]}}, {"guests_per_nm2": 2.83, "guests'_spacing_along_their_rows_and_between_those_A": [5.4, 6.6], "doubts": ["Some of these results are doubtful; see the notes after them."], "results": {"r²SCAN": {"specific_resistance_fOhm_m2": 0.367, "conductance_per_fOhm_m2": 1.25, "perfect_crystal's_ballistic_conductance_per_fOhm_m2": 2.31, "percent_of_channels_reflected": 45.9, "program's_estimate_of_the_k_sum's_error_in_the_conductance_percent": 0.8}, "PBEsol": {"specific_resistance_fOhm_m2": 0.373, "conductance_per_fOhm_m2": 1.237, "perfect_crystal's_ballistic_conductance_per_fOhm_m2": 2.3, "percent_of_channels_reflected": 46.2, "program's_estimate_of_the_k_sum's_error_in_the_conductance_percent": 0.8}, "LAK": {"specific_resistance_fOhm_m2": 0.362, "conductance_per_fOhm_m2": 1.265, "perfect_crystal's_ballistic_conductance_per_fOhm_m2": 2.33, "percent_of_channels_reflected": 45.7, "program's_estimate_of_the_k_sum's_error_in_the_conductance_percent": 0.7}}, "clean_boundary's_specific_resistance_fOhm_m2": {"r²SCAN": 0.368, "PBEsol": 0.385, "LAK": 0.347}, "added_resistance_fOhm_m2": {"r²SCAN": 0.0, "PBEsol": -0.012, "LAK": 0.014}, "added_as_percent_of_the_clean": {"r²SCAN": 0, "PBEsol": -3, "LAK": 4}, "agreement": "The methods disagree on the sign.", "in_r²SCAN": {"guest's_neighbours_within_1.25_times_its_shortest_bonds_A": {"Rh": [2.19, 2.23, 2.23, 2.33, 2.33, 2.41, 2.41, 2.75]}, "widening_over_the_clean_boundary_A": 0.32, "grains'_slide_from_the_start_A": 0.11, "largest_change_in_a_distance_under_3.5_A_from_the_start_A": 0.3, "guest's_Bader_charge_e": -0.35}, "notes_on_the_results": {"doubts": ["The methods differ by more than twofold on what the guest adds, so its size is unsettled.", "In r²SCAN and PBEsol and LAK this cell or the clean one lacks the second, refined self-consistent run, so their difference is less sure."]}}, {"guests_per_nm2": 5.65, "guests'_spacing_along_their_rows_and_between_those_A": [2.7, 6.6], "doubts": ["Some of these results are doubtful; see the notes after them."], "results": {"r²SCAN": {"specific_resistance_fOhm_m2": 0.488, "conductance_per_fOhm_m2": 1.087, "perfect_crystal's_ballistic_conductance_per_fOhm_m2": 2.32, "percent_of_channels_reflected": 53.1, "program's_estimate_of_the_k_sum's_error_in_the_conductance_percent": 0.8}, "PBEsol": {"specific_resistance_fOhm_m2": 0.473, "conductance_per_fOhm_m2": 1.101, "perfect_crystal's_ballistic_conductance_per_fOhm_m2": 2.3, "percent_of_channels_reflected": 52.1, "program's_estimate_of_the_k_sum's_error_in_the_conductance_percent": 0.8}, "LAK": {"specific_resistance_fOhm_m2": 0.505, "conductance_per_fOhm_m2": 1.071, "perfect_crystal's_ballistic_conductance_per_fOhm_m2": 2.33, "percent_of_channels_reflected": 54.1, "program's_estimate_of_the_k_sum's_error_in_the_conductance_percent": 0.9}}, "clean_boundary's_specific_resistance_fOhm_m2": {"r²SCAN": 0.368, "PBEsol": 0.385, "LAK": 0.347}, "added_resistance_fOhm_m2": {"r²SCAN": 0.121, "PBEsol": 0.087, "LAK": 0.158}, "added_as_percent_of_the_clean": {"r²SCAN": 33, "PBEsol": 23, "LAK": 45}, "agreement": "All 3 methods with a value have it raise the resistance, by 23% to 45%.", "in_r²SCAN": {"guest's_neighbours_within_1.25_times_its_shortest_bonds_A": {"Rh": [2.22, 2.28, 2.28, 2.31, 2.4, 2.4], "S": [2.69, 2.69]}, "widening_over_the_clean_boundary_A": 0.59, "grains'_slide_from_the_start_A": 0.56, "largest_change_in_a_distance_under_3.5_A_from_the_start_A": 0.57, "guest's_Bader_charge_e": -0.3}, "notes_on_the_results": {"doubts": ["From its start at the searched site the grains slid by 0.6 Å, and neighbours' distances changed by up to 0.6 Å. So the boundary has changed its form, and the added resistance includes that.", "The methods differ by more than twofold on what the guest adds, so its size is unsettled.", "In r²SCAN and PBEsol and LAK this cell or the clean one lacks the second, refined self-consistent run, so their difference is less sure."]}}], "the_boundary": {"about": "In r²SCAN, for the clean boundary in the periodic bicrystal. A bond joins atoms within 3.24 Å. An atom is disturbed if its neighbours lie, as a root mean square, over a tenth of the shortest bond from their places in either grain.", "lattice_constants_A": [3.801, 3.801, 3.801], "energy_J_m2": 0.969, "excess_volume_A3_per_A2": 0.21, "repeat's_area_A2": 17.7, "the_boundary's_plane_is": "a glide plane", "disturbed_atoms_per_nm2": 33.9, "net_bonds_missing_per_nm2": 22.6, "shortest_distances_A": {"bicrystal": {"Rh–Rh": 2.59}, "bulk": {"Rh–Rh": 2.69}}}, "structure_at_5.65_guests_per_nm2": {"guest's_place_among_the_atoms_between_counted_from_0": 11, "repeat_in_the_plane_A": [[2.6874, 0.0, 0.0], [0.0, 6.5829, 0.0]], "lower_crystal": {"fills_the_heights_below_A": 3.195, "vectors_A": [[-2.6874, 0.0, 0.0], [0.0, -6.5829, 0.0], [1.3437, -2.1943, 0.7758]], "atoms_A": [["Rh", 0.67, 3.859, 6.686]]}, "atoms_between_A": [["Rh", 0.67, 6.05, 3.589], ["Rh", 2.014, 3.848, 4.357], ["Rh", 0.67, 1.659, 5.147], ["Rh", 2.014, 6.051, 5.899], ["Rh", 0.67, 3.856, 6.687], ["Rh", 2.014, 1.66, 7.484], ["Rh", 0.67, 6.043, 8.212], ["Rh", 2.014, 3.85, 9.002], ["Rh", 0.67, 1.68, 9.798], ["Rh", 2.014, 6.121, 10.574], ["Rh", 0.67, 3.714, 11.38], ["S", 0.67, 5.791, 12.392], ["Rh", 2.014, 1.732, 12.513], ["Rh", 2.014, 4.279, 13.685], ["Rh", 0.67, 0.109, 14.42], ["Rh", 2.014, 2.195, 15.25], ["Rh", 0.67, 4.378, 16.006], ["Rh", 2.014, -0.011, 16.783], ["Rh", 0.67, 2.198, 17.557], ["Rh", 2.014, 4.398, 18.329], ["Rh", 0.67, 0.003, 19.103], ["Rh", 2.014, 2.197, 19.87], ["Rh", 0.67, 4.386, 20.662], ["Rh", 2.014, 0.0, 21.433], ["Rh", 0.67, 2.197, 22.201]], "upper_crystal": {"fills_the_heights_above_A": 22.598, "vectors_A": [[2.6874, 0.0, 0.0], [0.0, 6.5829, 0.0], [-1.3437, 2.1943, 0.7758]], "atoms_A": [["Rh", 0.67, 0.008, 19.107]]}}, "run_times": ["r²SCAN relaxation between two leads, in our DFT code, 2 runs (42 to 43 atoms): 49 to 115 s each on 16 vCPUs (AMD EPYC).", "r²SCAN relaxation of a bicrystal and its third vector, in our DFT code, 2 runs (128 to 129 atoms): 56 to 423 s each on 32 vCPUs (Intel Xeon).", "r²SCAN relaxation between two leads, in our DFT code, 2 runs (85 to 169 atoms): 208 to 658 s each on 32 vCPUs (AMD EPYC 9755, Intel Xeon).", "r²SCAN transmission in our DFT code (249 atoms): 347 s on one H100.", "PBEsol transmission in our DFT code (249 atoms): 310 s on one H100.", "LAK transmission in our DFT code (249 atoms): 415 s on one H100.", "r²SCAN transmission in our DFT code, 2 runs (62 to 63 atoms): 545 to 963 s each on 16 vCPUs (Intel Xeon, Intel Xeon 6975P-C).", "PBEsol transmission in our DFT code, 2 runs (62 to 63 atoms): 543 to 1,518 s each on 16 vCPUs (Intel Xeon, Intel Xeon 6975P-C).", "LAK transmission in our DFT code, 2 runs (62 to 63 atoms): 691 to 2,198 s each on 16 vCPUs (Intel Xeon 6975P-C).", "r²SCAN relaxation of a bicrystal and its third vector, in our DFT code, 4 runs (32 to 65 atoms): 22 to 194 s each on 16 vCPUs (AMD EPYC, Intel Xeon 6975P-C).", "r²SCAN transmission in our DFT code (125 atoms): 1,131 s on 32 vCPUs (AMD EPYC).", "PBEsol transmission in our DFT code (125 atoms): 820 s on 32 vCPUs (AMD EPYC).", "LAK transmission in our DFT code (125 atoms): 1,350 s on 32 vCPUs (AMD EPYC)."]}